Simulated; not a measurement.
{"formula": "KAgCO3", "space_group": "Ibca", "property": "Bader charges", "method": {"name": "r²SCAN, with Bader's analysis of the density", "program": "our DFT code", "known_error": "In our tests on over 100 crystals, our DFT code's and VASP's mean charges of an element differed by 0.01 e in the median, and by about 0.3 e at most, in perchlorates, where our DFT code's match a calculation with all the electrons."}, "notes": ["Sites are numbered by element in the order of the structure's list, and are given only where an element's atoms differ by 0.05 e or more.", "A Bader charge is not an oxidation state: in a salt it's usually smaller, and in an alloy it also counts how the atoms share the space.", "Our own script averages the atoms' charges, and gives any maximum of the density on a bond between two like atoms of a non-metal or metalloid to those atoms.", "The remaining notes are on the crystal's structure and ground state.", "r²SCAN puts Cu's and Ag's filled d levels too high, so such a compound's gap is typically 0.8 to 1.5 eV too narrow, and can close."], "values": {"mean_charges_e": {"K": 0.88, "Ag": 0.57, "C": 2.33, "O": -1.26}, "charges_of_unlike_sites_e": {"O1": -1.32, "O2": -1.23}, "mean_basin_volumes_Å3": {"K": 18.9, "Ag": 19.3, "C": 3.0, "O": 14.9}}, "structure": {"cell": {"a": 5.686, "b": 5.882, "c": 20.579}, "sites": [["K", "8e", 0, 0.25, 0.1807], ["Ag", "8d", 0.25, 0.1351, 0], ["C", "8e", 0, 0.25, 0.3727], ["O", "8e", 0, 0.25, 0.3108], ["O", "16f", 0.1431, 0.115, 0.9028]], "relaxed_in": "r²SCAN", "starting_structure": "a measured one from the Crystallography Open Database"}, "ground_state": {"method": "r²SCAN", "program": "our DFT code", "energy_above_hull_meV_per_atom": 0, "magnetic_order": "none"}, "run_times": {"this_property": ["Our DFT code, r²SCAN single point with Bader charges (24 atoms, 147 k-points): 14 s on 16 vCPUs (AMD EPYC)."]}}